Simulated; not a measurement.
{"formula": "BaSr3Zr4O12", "space_group": "Pm", "property": "elastic stiffness", "method": {"name": "r²SCAN, from the stresses under strains of about 1% with the atoms relaxed, at 0 K", "program": "dft", "known_error": "In our tests of r²SCAN on semiconductors and insulators without moments, the bulk modulus was typically 6% from the measured one (167 crystals), and the shear modulus 4%, mostly too high (57)."}, "notes": ["The constants are the independent ones, in Voigt's notation, with x along a and y in the plane of a and b.", "The first three moduli are a polycrystal's, as Hill's means of Reuss's and Voigt's bounds, and they give the sound speeds and the Debye temperature. The hydrostatic bulk modulus is a single crystal's, in the limit of zero pressure. The minimum conductivity is Cahill's estimate of what vibrations alone would carry in the same solid fully disordered, at high temperature, and isn't the crystal's.", "An elastically stable crystal can still have unstable vibrations.", "The remaining notes are on the crystal's structure and ground state.", "The gap in r²SCAN is typically 20 to 30% too narrow, by our tests."], "structure": {"cell": {"a": 5.845, "b": 8.259, "c": 5.862, "beta": 90.18}, "sites": [["Ba", "1a", 0.0002, 0, 0.0014], ["Sr", "1a", 0.4896, 0, 0.4873], ["Sr", "1b", 0.4981, 0.5, 0.5337], ["Sr", "1b", 0.9905, 0.5, 0.0411], ["Zr", "2c", 0.4952, 0.2531, 0.0117], ["Zr", "2c", 0.9963, 0.2524, 0.5154], ["O", "1a", 0.5437, 0, 0.0366], ["O", "1a", 0.9279, 0, 0.5099], ["O", "1b", 0.064, 0.5, 0.5087], ["O", "1b", 0.4231, 0.5, 0.9853], ["O", "2c", 0.2226, 0.2294, 0.2386], ["O", "2c", 0.2803, 0.2126, 0.7285], ["O", "2c", 0.7212, 0.2909, 0.2878], ["O", "2c", 0.7764, 0.2862, 0.7926]], "relaxed_in": "r²SCAN", "starting_structure": "a calculated one from the Materials Project"}, "values": {"bulk_modulus_GPa": 158, "shear_modulus_GPa": 86.6, "young_modulus_GPa": 220, "poisson_ratio": 0.27, "elastically_stable": true, "elastic_constants_GPa": {"C11": 271, "C12": 105, "C13": 107, "C22": 277, "C23": 90.2, "C33": 272, "C44": 89.6, "C55": 84.6, "C66": 86.4, "C15": -0.4, "C25": -4.1, "C35": -5.1, "C46": 0.2}, "density_g_per_cm3": 5.62, "hydrostatic_bulk_modulus_GPa": 158, "bulk_modulus_bounds_GPa": [158, 158], "shear_modulus_bounds_GPa": [86.4, 86.7], "universal_anisotropy_index": 0.02, "bulk_over_shear_modulus": 1.83, "young_moduli_along_x_y_z_GPa": [210, 226, 220], "linear_compressibilities_along_x_y_z_per_TPa": [2.0, 2.14, 2.19], "longitudinal_sound_speed_km_per_s": 6.98, "transverse_sound_speed_km_per_s": 3.93, "mean_sound_speed_km_per_s": 4.37, "debye_temperature_K": 538, "minimum_lattice_thermal_conductivity_W_per_m_K": 1.4}, "ground_state": {"method": "r²SCAN", "program": "dft", "energy_above_hull_meV_per_atom": 9, "magnetic_order": "none"}, "run_times": {"this_property": ["r²SCAN relaxation in a fixed cell for the elastic constants, 4 runs (20 atoms, 72 k-points): from 55 s to 85 s (both of those: 5 steps) on 4 vCPUs, summing to 4.7 min.", "r²SCAN relaxation in a fixed cell for the elastic constants, 5 runs (20 atoms, 72 k-points, 5 steps): 22 to 39 s each on 16 vCPUs (AMD EPYC), summing to 2.8 min.", "Together these used 63 vCPU-minutes."]}}